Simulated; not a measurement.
{"formula": "Sr2Al3Si4", "space_group": "Cmce", "property": "electric field gradients and quadrupole couplings", "method": {"name": "r²SCAN", "program": "dft", "known_error": "In our tests on 74 crystals, 83 quadrupole couplings of various elements lay typically 10% from the measured ones, and within 25% four times in five, though small ones can be far off."}, "notes": ["The gradients are for atoms at rest. Vzz is the tensor's principal value of largest size. A coupling is the size of eQVzz/h, for the isotope's tabulated quadrupole moment Q (Stone, IAEA, INDC(NDS)-0833, 2021). A site's number counts its element's sites in the structure's order."], "caution": "Some of these results are doubtful; see the notes after them.", "values": {"sites": {"Sr": {"Vzz_1e21_V_per_m2": 1.46, "asymmetry": 0.57, "isotope": "87Sr", "quadrupole_coupling_size_MHz": 10.8, "highest_NQR_line_MHz": 1.74}, "Al1": {"Vzz_1e21_V_per_m2": 2.62, "asymmetry": 0.29, "Vzz_axis": "at 88° to its shortest bond (to Si)", "isotope": "27Al", "quadrupole_coupling_size_MHz": 9.3, "highest_NQR_line_MHz": 2.75}, "Al2": {"Vzz_1e21_V_per_m2": -2.11, "asymmetry": 0.74, "Vzz_axis": "along b (towards a neighbouring Si)", "isotope": "27Al", "quadrupole_coupling_size_MHz": 7.47, "highest_NQR_line_MHz": 2.06}, "Si1": {"Vzz_1e21_V_per_m2": 4.81, "asymmetry": 0.03}, "Si2": {"Vzz_1e21_V_per_m2": -2.02, "asymmetry": 0.72}}}, "structure": {"cell": {"a": 5.957, "b": 15.501, "c": 7.879}, "sites": [["Sr", "8f", 0, 0.1108, 0.4113], ["Al", "4a", 0, 0, 0], ["Al", "8e", 0.25, 0.2828, 0.25], ["Si", "8e", 0.25, 0.4441, 0.25], ["Si", "8f", 0, 0.1893, 0.0447]], "relaxed_in": "r²SCAN", "starting_structure": "a calculated one from the Alexandria database"}, "ground_state": {"method": "r²SCAN", "program": "dft", "energy_above_hull_meV_per_atom": 156, "magnetic_order": "none"}, "notes_on_the_results": {"notes": ["By Löwdin's projections, Al1's p orbital along the axis of Vzz holds 0.60 electrons, and the two across it 0.69 each on average; Al2's p orbital along the axis of Vzz holds 0.73 electrons, and the two across it 0.63 each on average. These counts move charge from anions to cations, so they compare only between sites with like neighbours, and to about 0.03 electron. In our tests an imbalance of under 0.2 electron followed the gradient poorly.", "At Sr, Si1 and Si2, a coarser mesh of k-points may change the gradient by up to a quarter, or by 0.04 × 10²¹ V/m² where it is small."]}, "run_times": {"this_property": ["r²SCAN single point with electric field gradients, 2 runs (18 atoms): 7 s (300 k-points) and 14 s (576 k-points) on 16 vCPUs (AMD EPYC).", "r²SCAN single point (18 atoms, 300 k-points): 9 s on 16 vCPUs (AMD EPYC).", "Together these used 8.0 vCPU-minutes."]}}